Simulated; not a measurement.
{"formula": "Ti2MnNiPt2Ga2", "space_group": "P-4m2", "property": "Bader charges", "method": {"name": "r²SCAN, with Bader's analysis of the density", "program": "our DFT code", "known_error": "In our tests on over 100 crystals, our DFT code's and VASP's mean charges of an element differed by 0.01 e in the median, and by about 0.3 e at most, in perchlorates, where our DFT code's match a calculation with all the electrons."}, "notes": ["Sites are numbered by element in the order of the structure's list, and are given only where an element's atoms differ by 0.05 e or more.", "A range is over the atoms of one site, which the magnetic order or its distortion makes unlike.", "A Bader charge is not an oxidation state: in a salt it's usually smaller, and in an alloy it also counts how the atoms share the space.", "Our own script averages the atoms' charges, and gives any maximum of the density on a bond between two like atoms of a non-metal or metalloid to those atoms.", "Electrons between the atoms, as in an electride, count as an atom's unless the density has a maximum there.", "The values leave out spin–orbit coupling.", "The remaining notes are on the crystal's structure and ground state.", "r²SCAN can give a metal moments that are too large, or that the real one lacks, and can choose the wrong order."], "caution": "The crystal's structure or ground state is in some doubt; see the notes after the results.", "values": {"mean_charges_e": {"Ti": 1.43, "Mn": 0.35, "Ni": -0.32, "Pt": -1.53, "Ga": 0.08}, "charges_of_unlike_sites_e": {"Ti": {"from": 1.4, "to": 1.45}, "Pt1": -1.63, "Pt2": -1.43, "Ga": {"from": 0.05, "to": 0.13}}, "mean_basin_volumes_Å3": {"Ti": 9.6, "Mn": 12.4, "Ni": 13.1, "Pt": 21.2, "Ga": 13.5}}, "structure": {"cell": {"a": 3.944, "c": 7.335}, "sites": [["Ti", "2g", 0, 0.5, 0.2593], ["Mn", "1a", 0, 0, 0], ["Ni", "1c", 0.5, 0.5, 0.5], ["Pt", "1b", 0.5, 0.5, 0], ["Pt", "1d", 0, 0, 0.5], ["Ga", "2g", 0, 0.5, 0.7453]], "relaxed_in": "r²SCAN", "starting_structure": "a calculated one from the Open Quantum Materials Database"}, "ground_state": {"method": "r²SCAN", "program": "our DFT code", "energy_above_hull_meV_per_atom": 84, "magnetic_order": "ferrimagnetic"}, "notes_on_the_results": {"notes": ["The remaining notes are on the crystal's structure and ground state.", "The crystal's relaxation moved far from the starting structure.", "In its magnetic order, a distortion strains the crystal by up to 1.0% and shifts atoms by up to 0.05 Å, which is averaged out in the structure that is given."]}, "run_times": {"this_property": ["Our DFT code, r²SCAN single point with Bader charges (16 atoms, 400 k-points, spin-polarised): 2.1 min on 16 vCPUs (AMD EPYC)."]}}